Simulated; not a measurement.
{"property": "hyperfine couplings of a paramagnetic defect, as ESR and ENDOR would see them", "host": "α-quartz SiO₂", "formula": "SiO2", "defect": "Mg on a site of Si next to an interstitial F", "symbol": "Mg_Si–F_i", "charge": -2, "spin_S": "1/2", "method": "Every coupling is calculated by DFT, and not measured, in the plane-wave PAW program VASP 6.6.1 (a patched build), with the tensors as in Szász, Hornos, Marsman and Gali (Phys. Rev. B 88, 075202). Each is under its method's name: the screened hybrid HSE06; DD-PBE0, an unscreened hybrid with a share of 1/ε∞ = 0.417 of exact exchange (with ε∞ from r²SCAN in our DFT code); the meta-GGA r²SCAN; or the GGA PBEsol. With less exact exchange a trapped carrier tends to spread further. The cell has 144 sites, on r²SCAN's lattice from our DFT code, with the Γ point alone, a cutoff of 405 eV and the PAW files F, Mg_pv, O and Si_GW. The starting structure and the spin came from an earlier search over sites, shapes and spins, in r²SCAN and HSE06 in our DFT code. HSE06 relaxed it at that spin, aiming at forces under 0.05 eV/Å. Each method was then made self-consistent at that one structure and spin, from HSE06's orbitals. The contact term includes VASP's perturbative term for the core's polarisation at F and O, which VASP finds with a GGA's potential in every method. It leaves out the frozen core's polarisation at Mg and Si. The calculation is scalar-relativistic, with no spin–orbit coupling, and so has no g shift and no orbital term. It has no vibrations either. Nuclear spins, moments and abundances are from EasySpin's table, after Stone (IAEA INDC(NDS)-0658 and 0650).", "lab_check": "For nuclei other than transition-metal guests' own, the method passed its check against 73 measured couplings of 45 centres: HSE06's median error in a coupling's size was 7%, with 65 within 30%. DD-PBE0's was 7%, r²SCAN's 10% and PBEsol's 19%. HSE06's median error in 16 measured quadrupole couplings' sizes was 8%, and 58 of 71 centres had the point group of their source's model. Signs weren't checked, and many of the measured values were read from abstracts or from others' tables. Another 8 measured centres have no finished calculation.", "known_error": "In tests in HSE06 on a few centres, the largest coupling of the atom with the most spin changed by up to 7% in a cell twice as large (5 centres, in SiC, AlN, Si₃N₄ and HfO₂), by up to 3% with a higher cutoff and finer grids (9 centres), and by under 1% when relaxed further (10). In the first two of those tests, weaker couplings changed by up to 11% and 6%. All of those were at the Γ point. For five more centres in smaller cells of InGaZnO₄, In₂O₃ and ZnO, three of them at a mean-value point, the higher cutoff and finer grids changed none by over 4%. In narrower gaps the spin reaches further, and the errors are larger: for Se⁺ in Si, in PBEsol, 512 sites on a mesh changed the nearest Si's coupling by about 20%, and a weaker one by over a factor of two. Each PAW file was tested on a few small radicals or free ions, against all-electron X2C in PySCF in the same functional, with the coupling's operator by our own code. Each isotope below has VASP's error in a for the worst test with s-like spin, and for the worst with pure p or d spin, whose a comes from polarisation alone, where there was such a test. Those errors are percentages of the all-electron HSE06 value, and a positive one lies on the side away from zero. With p or d spin, much of r²SCAN's and PBEsol's difference from HSE06 in a is this error in the core's treatment, so b and the atoms' spins compare the functionals more fairly. The field gradients weren't tested in that way. Quadrupole couplings of B, Zn, Ga, Ge and In may be somewhat off. Searching 61 defects again, with three times the random moves, found a lower state at 7 of their 183 stable charges (4%).", "definitions": "Couplings are for H = S·A·I, with the state's whole spin S, and include the sign of the isotope's magnetic moment. The isotropic part a is the contact term. The axial part b is half of the dipolar principal value of largest size, so an axial tensor has a + 2b along its axis and a − b across it. At g = 2, 28.0 MHz splits a line by 1 mT. Vzz is the electric field gradient's principal value of largest size, and η is |Vxx − Vyy|/|Vzz|. In the methods other than HSE06, b and Vzz are from the principal values whose axes lie nearest to HSE06's. An atom's spin is the net spin, in electrons, of all the space that is nearer to it than to any other atom, so a vacancy's is shared among its neighbours. The parts by angular momentum are those within its PAW sphere, which misses much of a diffuse orbital and can take in some of a neighbour's. Places are in Å from the defect's middle. They and the axes are in the Cartesian frame of the primitive cell below. A small v is a vacancy.", "structure_in_HSE06": {"in_words": "One O lies between the sites, with 1 Si at 1.67 Å, 1 F at 2.09 Å and 1 Mg at 2.19 Å. One F lies between the sites, with 1 Si at 1.77 Å, 1 Mg at 2.09 Å and 1 O at 2.09 Å. One Mg lies on a 4-fold site of Si, with 4 O at 1.89 to 2.19 Å and 1 F at 2.09 Å. A 2-fold site of O is empty, 1.07 Å from the O, 1.18 Å from the F and 1.48 Å from the Mg. A host's atom between the sites, with an empty site beside it, has sometimes just swung aside, with its bonds whole.", "atoms_as_element_x_y_z_spin": ["O 0.31 0.91 0.72 0.85", "F 0.76 -0.83 -0.36 0.10", "Mg -1.20 -0.11 -0.50 0.00", "Si 1.22 -0.37 1.29 -0.01", "O -1.82 1.55 -1.14 0.00", "O -2.25 -0.76 0.93 0.00", "O -1.41 -1.35 -1.92 0.00"]}, "spin_on_all_atoms_by_element": {"HSE06": {"F": 0.1, "Mg": 0.0, "O": 0.91, "Si": -0.02}, "DD-PBE0": {"F": 0.09, "Mg": 0.0, "O": 0.93, "Si": -0.02}, "r²SCAN": {"F": 0.12, "Mg": 0.0, "O": 0.9, "Si": -0.02}, "PBEsol": {"F": 0.14, "Mg": 0.0, "O": 0.87, "Si": -0.01}}, "isotopes": {"¹⁹F": {"I": "1/2", "γ/2π_MHz/T": 40.078, "natural_abundance_percent": 100.0, "tests_on_radicals": {"with s-like spin": {"all_electron_a_in_HSE06_MHz": 999, "VASP's_error_percent": {"HSE06": -1, "r²SCAN": 7, "PBEsol": 0}}, "with pure p spin": {"all_electron_a_in_HSE06_MHz": 153, "VASP's_error_percent": {"HSE06": 32, "r²SCAN": 205, "PBEsol": 59}}, "VASP's_error_in_b_in_HSE06_percent": 1}}, "¹⁷O": {"I": "5/2", "γ/2π_MHz/T": -5.774, "Q_barn": -0.0256, "natural_abundance_percent": 0.038, "tests_on_radicals": {"with s-like spin": {"all_electron_a_in_HSE06_MHz": -275, "VASP's_error_percent": {"HSE06": 3, "r²SCAN": 15, "PBEsol": 6}}, "with pure p spin": {"all_electron_a_in_HSE06_MHz": -58.8, "VASP's_error_percent": {"HSE06": 5, "r²SCAN": 69, "PBEsol": 19}}, "VASP's_error_in_b_in_HSE06_percent": 2}}, "²⁵Mg": {"I": "5/2", "γ/2π_MHz/T": -2.608, "Q_barn": 0.199, "natural_abundance_percent": 10.0, "tests_on_radicals": {"with s-like spin": {"all_electron_a_in_HSE06_MHz": -177, "VASP's_error_percent": {"HSE06": 0, "r²SCAN": -6, "PBEsol": 0}}, "VASP's_error_in_b_in_HSE06_percent": 1}}, "²⁹Si": {"I": "1/2", "γ/2π_MHz/T": -8.465, "natural_abundance_percent": 4.6832, "tests_on_radicals": {"with s-like spin": {"all_electron_a_in_HSE06_MHz": -416, "VASP's_error_percent": {"HSE06": 1, "r²SCAN": -5, "PBEsol": 2}}, "with pure p spin": {"all_electron_a_in_HSE06_MHz": -145, "VASP's_error_percent": {"HSE06": 3, "r²SCAN": -15, "PBEsol": 8}}, "VASP's_error_in_b_in_HSE06_percent": -1}}}, "about_the_shells": "No symmetry was imposed on the runs. The approximate point group has those of the crystal's operations that keep the nearby atoms within 0.07 Å (0.2 Å in a flexible network, if its bonds match), and the main spins and their couplings within 15%, in HSE06 or on a mesh if one was run. Spins and tensors are averaged over it, since the supercell and its k-point often have less symmetry than the defect. Where they split like nuclei by more than that, the group found is too low. A shell is the nuclei of one element that lie about as far from the defect's middle and whose principal values match within about 5% of the largest, by symmetry or by chance. Its values are their mean, and its place, neighbours and axis are those of one of them. Only the defect's own atoms, those with the most spin and the most strongly coupled are given, and none that lies nearly as close to the defect's image in the next cell. The values are for one frozen structure, whose spin can be gathered on fewer atoms than ESR finds. A real centre that hops or tunnels between like distortions shows their average, and one on another of the host's sites may differ.", "approximate_point_group": "C1", "shells": [{"nucleus": "¹⁹F", "count": 1, "role": "the defect's own", "place_Å": "0.76 -0.83 -0.36", "from_the_nearest_atom_with_the_most_spin_Å": 2.09, "neighbours": "1 Si at 1.77 Å and 1 Mg at 2.09 Å", "spin_on_each_atom": {"HSE06": 0.105, "DD-PBE0": 0.086, "r²SCAN": 0.117, "PBEsol": 0.142}, "spin_in_its_sphere_in_HSE06": {"s": 0.002, "p": 0.101}, "isotropic_a_MHz": {"HSE06": 207, "DD-PBE0": 253, "r²SCAN": 227, "PBEsol": 119}, "core's_part_of_a_in_HSE06_MHz": -154, "axial_b_MHz": {"HSE06": 222, "DD-PBE0": 189, "r²SCAN": 244, "PBEsol": 278}, "principal_values_in_HSE06_MHz": [651, -16.4, -14.0], "axis_of_b_in_HSE06": "-0.23 0.91 0.34"}, {"nucleus": "¹⁷O", "count": 1, "role": "the defect's own and the one with the most spin in HSE06", "place_Å": "0.31 0.91 0.72", "neighbours": "1 Si at 1.67 Å and 1 Mg at 2.19 Å", "spin_on_each_atom": {"HSE06": 0.85, "DD-PBE0": 0.887, "r²SCAN": 0.819, "PBEsol": 0.751}, "spin_in_its_sphere_in_HSE06": {"s": 0.012, "p": 0.697}, "isotropic_a_MHz": {"HSE06": -43.7, "DD-PBE0": -55.9, "r²SCAN": -95.6, "PBEsol": -26.2}, "core's_part_of_a_in_HSE06_MHz": 111, "axial_b_MHz": {"HSE06": -132, "DD-PBE0": -137, "r²SCAN": -129, "PBEsol": -116}, "principal_values_in_HSE06_MHz": [-308, 89.7, 87.0], "axis_of_b_in_HSE06": "-0.08 0.48 0.87", "quadrupole_coupling_eQVzz/h_MHz": {"HSE06": -13.6, "DD-PBE0": -14.2, "r²SCAN": -12.9, "PBEsol": -11.4}, "η_in_HSE06": 0.3}, {"nucleus": "²⁵Mg", "count": 1, "role": "the defect's own", "place_Å": "-1.20 -0.11 -0.50", "from_the_nearest_atom_with_the_most_spin_Å": 2.19, "neighbours": "4 O at 1.89 to 2.19 Å and 1 F at 2.09 Å", "spin_on_each_atom": {"HSE06": 0.002, "DD-PBE0": 0.002, "r²SCAN": 0.001, "PBEsol": 0.002}, "spin_in_its_sphere_in_HSE06": {"s": -0.001}, "isotropic_a_MHz": {"HSE06": 1.28, "DD-PBE0": 1.11, "r²SCAN": 1.33, "PBEsol": 1.43}, "axial_b_MHz": {"HSE06": -0.52, "DD-PBE0": -0.53, "r²SCAN": -0.5, "PBEsol": -0.48}, "principal_values_in_HSE06_MHz": [1.83, 1.78, 0.25], "axis_of_b_in_HSE06": "0.71 0.49 0.51", "quadrupole_coupling_eQVzz/h_MHz": {"HSE06": 12.7, "DD-PBE0": 12.9, "r²SCAN": 12.9, "PBEsol": 11.9}, "η_in_HSE06": 0.07}, {"nucleus": "²⁹Si", "count": 1, "place_Å": "1.22 -0.37 1.29", "from_the_nearest_atom_with_the_most_spin_Å": 1.67, "neighbours": "4 O at 1.64 to 1.69 Å and 1 F at 1.77 Å", "spin_on_each_atom": {"HSE06": -0.015, "DD-PBE0": -0.015, "r²SCAN": -0.016, "PBEsol": -0.014}, "spin_in_its_sphere_in_HSE06": {"s": -0.004, "p": -0.009, "d": -0.004}, "isotropic_a_MHz": {"HSE06": 35.9, "DD-PBE0": 38.1, "r²SCAN": 35.8, "PBEsol": 35.3}, "axial_b_MHz": {"HSE06": -0.97, "DD-PBE0": -0.92, "r²SCAN": -0.77, "PBEsol": -0.82}, "principal_values_in_HSE06_MHz": [37.2, 36.6, 34.0], "axis_of_b_in_HSE06": "-0.43 0.83 -0.36"}, {"nucleus": "¹⁷O", "count": 1, "place_Å": "1.39 0.47 2.74", "from_the_nearest_atom_with_the_most_spin_Å": 2.34, "neighbours": "2 Si at 1.59 to 1.69 Å", "spin_on_each_atom": {"HSE06": 0.05, "DD-PBE0": 0.038, "r²SCAN": 0.063, "PBEsol": 0.086}, "spin_in_its_sphere_in_HSE06": {"s": 0.002, "p": 0.045}, "isotropic_a_MHz": {"HSE06": -11.6, "DD-PBE0": -13.3, "r²SCAN": -14.2, "PBEsol": -8.09}, "core's_part_of_a_in_HSE06_MHz": 7.67, "axial_b_MHz": {"HSE06": -9.81, "DD-PBE0": -7.92, "r²SCAN": -12.0, "PBEsol": -14.8}, "principal_values_in_HSE06_MHz": [-31.3, -1.92, -1.76], "axis_of_b_in_HSE06": "0.62 -0.46 0.64", "quadrupole_coupling_eQVzz/h_MHz": {"HSE06": -4.69, "DD-PBE0": -4.88, "r²SCAN": -4.36, "PBEsol": -4.12}, "η_in_HSE06": 0.27}, {"nucleus": "²⁹Si", "count": 1, "place_Å": "2.22 1.75 3.20", "from_the_nearest_atom_with_the_most_spin_Å": 3.25, "neighbours": "4 O at 1.59 to 1.62 Å", "spin_on_each_atom": {"HSE06": -0.001, "DD-PBE0": -0.001, "r²SCAN": -0.001, "PBEsol": 0.0}, "isotropic_a_MHz": {"HSE06": 2.98, "DD-PBE0": 2.68, "r²SCAN": 3.79, "PBEsol": 4.01}, "axial_b_MHz": {"HSE06": -0.38, "DD-PBE0": -0.39, "r²SCAN": -0.37, "PBEsol": -0.37}, "principal_values_in_HSE06_MHz": [3.52, 3.2, 2.22], "axis_of_b_in_HSE06": "0.63 0.31 0.71"}], "agreement_between_methods": {"about": "Each is against HSE06. The overlap is 1 − Σ|s − s′|/Σ(|s| + |s′|) over all atoms, and is 1 where their spins are the same. The counts and the mean are over the shells above that have a principal value of 5 MHz or more in HSE06, and the mean is of the changes' sizes, in the principal value whose axis lies nearest to that of HSE06's largest.", "DD-PBE0": {"overlap_of_the_atoms'_spins": 0.96, "shells_with_the_same_sign_of_a": "4 of 4", "same_strongest_shell": true, "mean_change_in_the_largest_principal_value_percent": 6}, "r²SCAN": {"overlap_of_the_atoms'_spins": 0.97, "shells_with_the_same_sign_of_a": "4 of 4", "same_strongest_shell": true, "mean_change_in_the_largest_principal_value_percent": 12}, "PBEsol": {"overlap_of_the_atoms'_spins": 0.9, "shells_with_the_same_sign_of_a": "4 of 4", "same_strongest_shell": true, "mean_change_in_the_largest_principal_value_percent": 10}}, "host_crystal": {"space_group": "P3_221", "primitive_cell_Å": ["4.9192 0.0000 0.0000", "-2.4596 4.2602 0.0000", "0.0000 0.0000 5.4160"], "supercell_matrix": [[-2, 1, 0], [-2, -3, 0], [2, 1, 2]], "nearest_image_Å": 13}, "run_times": ["a rough start in PBEsol or PBEsol+U, an HSE06 relaxation, and the couplings in HSE06 and then in the three other methods, in VASP (145 atoms): 4,655 s on 16 vCPUs (AMD EPYC)."]}